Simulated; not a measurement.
{"formula": "HfPd3", "space_group": "P6_3/mmc", "property": "Seebeck coefficient against doping and temperature", "of": {"carriers": "holes"}, "method": {"name": "Boltzmann equation at a constant relaxation time, on r²SCAN's bands with spin–orbit coupling", "program": "The DFT code and BoltzTraP2 26.3.1", "known_error": "In our tests on six undoped semimetals at 300 K, it had the wrong sign in four, and missed the measured coefficients by 9 to 177 μV/K. In later tests with the DFT code on ScAs and WSi₂, whose bands overlap by over 1 eV, it had the right signs, and missed their small coefficients by up to 7 μV/K. Our only test on a doped crystal whose bands overlap by over 0.1 eV in r²SCAN was Cu₃SbSe₄, which is really a semiconductor, and there it missed measured coefficients by up to 340 μV/K. Our checks add no k-points between the lines that a note describes, so a value can occasionally be off by several times what they show, above all where many bands cross near an edge, as in a supercell."}, "notes": ["Each mass is that of one parabolic band with as many holes and the same conductivity or Seebeck coefficient. Those are of the holes alone, and count the undoped crystal's own among them.", "The values without an axis are for grains of all orientations side by side.", "While one sign of carrier conducts, the coefficient depends on how the relaxation time changes with energy, and not on its length. The second set of values has scattering in proportion to the density of states, which in doped crystals missed measurements by more, nearly always falling short, and sometimes had the wrong sign. Among undoped semimetals it had the measured sign in CoSi, NbP, NbAs, TaAs and ScAs, but on r²SCAN's bands not in Fe₂VAl.", "Doping only moves the Fermi level in the static crystal's bands, which is crude at 10²¹ per cm³. Phonon drag and polarons are left out, and whether the crystal can be so doped or so heated isn't calculated."], "caution": "Some of these results are doubtful; see the notes after them.", "structure": {"cell": {"a": 5.62, "c": 9.228}, "sites": [["Hf", "2a", 0, 0, 0], ["Hf", "2c", "1/3", "2/3", 0.25], ["Pd", "6g", 0.5, 0, 0], ["Pd", "6h", 0.8309, 0.6618, 0.25]], "relaxed_in": "r²SCAN", "starting_structure": "a measured one from the Crystallography Open Database"}, "values": {"net_doping_per_cm3": [1e+18, 1e+19, 1e+20, 1e+21], "seebeck_coefficient_microvolt_per_K": {"300 K": [2, 2, 2, 2], "600 K": [4, 4, 4, 5], "900 K": [8, 8, 8, 9]}, "seebeck_coefficient_with_scattering_by_density_of_states_microvolt_per_K": {"300 K": [14, 14, 14, 10], "600 K": [21, 21, 22, 22], "900 K": [30, 30, 31, 33]}, "seebeck_coefficient_by_axis_microvolt_per_K": {"a": {"300 K": [6, 6, 6, 5], "600 K": [12, 12, 12, 11], "900 K": [18, 18, 18, 18]}, "c": {"300 K": [-4, -4, -4, -4], "600 K": [-7, -7, -7, -6], "900 K": [-7, -7, -7, -6]}}, "conductivity_over_relaxation_time_1e18_per_ohm_m_s": {"300 K": [160, 160, 160, 160], "600 K": [160, 160, 160, 160], "900 K": [160, 160, 160, 170]}, "conductivity_over_relaxation_time_by_axis_1e18_per_ohm_m_s": {"a": {"300 K": [140, 140, 140, 150], "600 K": [140, 140, 140, 150], "900 K": [140, 140, 140, 150]}, "c": {"300 K": [200, 200, 200, 190], "600 K": [200, 200, 190, 190], "900 K": [200, 190, 190, 190]}}, "undoped_seebeck_coefficient_microvolt_per_K": {"300 K": 2, "600 K": 4, "900 K": 8}, "undoped_seebeck_coefficient_with_scattering_by_density_of_states_microvolt_per_K": {"300 K": 14, "600 K": 21, "900 K": 30}, "undoped_seebeck_coefficient_by_axis_microvolt_per_K": {"a": {"300 K": 6, "600 K": 12, "900 K": 18}, "c": {"300 K": -4, "600 K": -7, "900 K": -7}}, "undoped_conductivity_over_relaxation_time_1e18_per_ohm_m_s": {"300 K": 160, "600 K": 160, "900 K": 160}, "undoped_conductivity_over_relaxation_time_by_axis_1e18_per_ohm_m_s": {"a": {"300 K": 140, "600 K": 140, "900 K": 140}, "c": {"300 K": 200, "600 K": 200, "900 K": 200}}, "undoped_carriers_of_each_sign_per_cm3": {"300 K": 1.3e+21, "600 K": 1.3e+21, "900 K": 1.4e+21}, "fermi_level_below_the_valence_band_top_eV": {"300 K": [0.82, 0.82, 0.83, 0.94], "600 K": [0.83, 0.83, 0.84, 0.94], "900 K": [0.83, 0.83, 0.84, 0.95]}, "conductivity_mass_in_electron_masses": {"300 K": [0.33, 0.33, 0.33, 0.36], "600 K": [0.34, 0.34, 0.34, 0.36], "900 K": [0.34, 0.34, 0.34, 0.37]}, "seebeck_mass_in_electron_masses": {"300 K": [0.54, 0.54, 0.54, 0.53], "600 K": [0.52, 0.52, 0.52, 0.53], "900 K": [0.52, 0.52, 0.52, 0.53]}, "highest_power_factor_over_relaxation_time_1e10_W_per_m_K2_s": {"300 K": null, "600 K": 0.34, "900 K": 1.2}, "doping_at_that_power_factor_per_cm3": {"300 K": null, "600 K": 1e+21, "900 K": 1e+21}, "seebeck_coefficient_at_that_power_factor_microvolt_per_K": {"300 K": null, "600 K": 5, "900 K": 9}, "overlap_of_these_bands_eV": 1.18}, "ground_state": {"method": "r²SCAN", "program": "dft", "energy_above_hull_meV_per_atom": 0, "magnetic_order": "none"}, "notes_on_the_results": {"notes": ["The undoped crystal's own electrons and holes change the coefficient by 10 μV/K or more up to 10²¹ per cm³ at 300 K, up to 10²¹ at 600 K and up to 10²¹ at 900 K, and the second set's often at heavier doping and lower temperature too. Those values hang on the overlap, and on giving electrons and holes the same relaxation time. HSE06 gives these bands no gap.", "The bands have an overlap of 1.18 eV, against an overlap of 1.12 eV without spin–orbit coupling. A narrow gap or an overlap can change much with the method, and these results with it.", "Within 0.3 eV of their top, the valence bands have maxima at a point near k = (0, 0, 0.19) (2 valleys) and at a point near k = (0, 0, 0.25) (2 valleys, 0.27 eV lower). Here k is in the reciprocal axes of the conventional cell. Valleys with a barrier of under 15 meV between them count as one. Where two bands cross, the interpolation can make the crossing look like a valley.", "The sums count the calculated bands' states within 1.2 eV of the band edges, with BoltzTraP2's limit on the Fermi function's argument (fd._FD_XMAX) set to 60. For the second set, our script finds the mean squared velocity at each energy in bins of 0.005 meV, on up to eight randomly shifted k-meshes.", "BoltzTraP2 interpolated the bands from 2,701 k-points that symmetry leaves distinct, and misses further points in and around the overlap by about 1 meV. The crystal's lattice planes lie up to 9.2 Å apart, so each k-point near a band edge was put on a line of 16 across the zone, at right angles to those planes. As a check, the sums were repeated with lines of half as many, and with a Fourier series that is smoother from one line to the next, and on a coarser mesh of the interpolated bands, each time with other random shifts. That changes the given tables of Seebeck coefficients and conductivities by 1% or less, with a coefficient's size taken as at least 86 μV/K and at most 500. Any that it changes by over 5%, or doesn't give, is null, as is an axis's coefficient wherever its conductivity is. So is any mass or power factor that rests on one, or itself changes by over 10%, or whose best doping isn't settled.", "If the real crystal has a gap, even HSE06 may leave it too narrow or closed, since the structure was relaxed without one, which can move the bonds that set it.", "The undoped values hang on the overlap, and the coefficient above all on the assumption that electrons and holes have the same relaxation time.", "The highest power factor is sought among the dopings of 10¹⁷ to 10²¹ per cm³ that give the coefficient the carriers' own sign, and leave the Fermi level within 0.5 eV of the overlap. At 600 and 900 K it is still rising at one of those limits. At 600 and 900 K its coefficient is under 100 μV/K in size, so the carriers' own conduction of heat would leave a poor thermoelectric."]}, "run_times": {"this_property": ["r²SCAN+SOC single point with band energies, 8 runs (16 atoms, 320 k-points): from 57 s (bands at 24 k-points) to 2.8 min (bands at 81 k-points) on 16 vCPUs, summing to 14 min.", "r²SCAN+SOC single point with band energies, 18 runs (16 atoms, 320 k-points): from 85 s to 7.7 min (both of those: bands at 117 k-points) on 16 vCPUs (Intel Xeon), summing to 71 min.", "BoltzTraP2, band interpolation and Boltzmann transport, 4 runs (16 atoms, 28 bands): from 85 s to 2.7 min (both of those: 2,701 irreducible k-points) on 4 vCPUs (AMD EPYC), summing to 8.7 min.", "BoltzTraP2, band interpolation and search for valleys (16 atoms, 28 bands, 605 irreducible k-points): 12 s on 4 vCPUs (AMD EPYC).", "Together these used 23 vCPU-hours."]}}